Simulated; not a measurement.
{"compound": "Li2(diglyme)(hfac)2(H2O)", "formula": "C16H18F12Li2O8", "g_per_mol": 580.2, "ligands_with_charges_guessed_from_their_bond_lengths": {"diglyme": "COCCOCCOC, bound by 3 O", "hfac": "FC(F)(F)C(=O)C=C([O-])C(F)(F)F, bound by 2 O to 2 metal atoms", "H2O": "O, bound by 1 O"}, "crystal": "The start is a measured structure (at 100 K, Peddagopu et al., 2020, doi:10.1039/c9dt04732h; COD 7703176). Some of its sites were disordered, and only one of each was kept. As it's used here, it's in P-1 and is made of molecules, with 2 C16H18F12Li2O8 in a primitive cell.", "method": "Plane-wave PAW DFT in VASP 6.6.1, at 520 eV, without spin–orbit coupling. rev-vdW-DF2 relaxed the crystal, with its cell and in its starting symmetry unless a mode at Γ proved clearly unstable, and the free molecule. r²SCAN-D4, r²SCAN+rVV10 and, in all but the dearest crystals, PBE0-D4 are single points on those structures. The compound is taken to stay this crystal and to evaporate whole: melting, other crystal forms, the loss of a ligand and decomposition weren't calculated, so a value doesn't show that it can be sublimed. Each molecule is in a cube that keeps it over 9 Å from its images, with a dipole correction. The crystal's k-mesh is 2×2×2 for its energies, in a primitive cell of 9.2×11.5×12.3 Å, and repeats over at least 10.5 Å for its relaxation. PBE0's exact exchange is cut off at 7 Å in both phases. No larger or smaller molecule was tried in the vapour. Every method shares rev-vdW-DF2's harmonic vibrations. The crystal has no thermal expansion or disorder, which overstates the entropy of sublimation and the pressure. The gas is ideal, with one conformer and any mirror image. Above its melting point the real pressure is the liquid's, which is lower. The vibrations come from finite differences, of 0.007 Å in the gas and 0.007 Å in the crystal, in a cell of 224 atoms at one k-point, with Phonopy and no dipole–dipole correction. Imaginary modes count as real, and none as under 8 cm⁻¹. By our own approximation, each group that can turn has a weak further spring, so that its entropy tends to a free rotor's and doesn't grow without limit.", "known_errors": ["In a check against measurements, rev-vdW-DF2 met our marks for enthalpies and temperatures, but missed our mark for changes between like compounds. They're mostly halides, carbonyls, cyclopentadienyls and β-diketonates, with no amide or alkoxide. Some vibrations, single points and gases' shapes were redone after its first scores.", "On 69 measured crystals the enthalpy's mean error was 13% in rev-vdW-DF2, 13% in r²SCAN-D4, 19% in r²SCAN+rVV10 and 11% in PBE0-D4, with biases of +8%, +3%, +17% and +3%. Part of that is the measurements', as two of one compound differ by 13% on average, in the 39 that have several. In rev-vdW-DF2 the change between 92 like pairs was off by 14 kJ/mol (81% of its mean size), with the right sign in 40 of the 53 changes of 10 kJ/mol or more.", "On 29, the kelvins at which a measured pressure is reached were off by 8%, 12%, 8% and 12%, in that order of methods, and the pressures by a mean 1.0, 1.6, 1.0 and 1.7 powers of ten. For the 16 metal-organics, hypothetical packings included, log10 of the calculated pressure over the measured one averaged +1.2, +1.9, +0.1 and +2.4, and 9 M(acac)3's entropies of sublimation were 12 to 20% too high, which r²SCAN+rVV10's high enthalpies offset.", "Hypothetical packings were off by 24% in 25 enthalpies and 15% in 6 temperatures, in rev-vdW-DF2. The worst temperature, ZrBr4's, was off by -44%.", "A second DFT program, our DFT code, repeated 44 early crystals' static energies on the same structures. It differed by a mean 1.5% in r²SCAN+rVV10, but was always lower in rev-vdW-DF2: by 4 to 7% for compounds with carbon, and by up to 18% for halides.", "In small crystals, 680 eV (six tested) or finer grids (five) moved the static energies by 0.6% at most. Another 3 Å on the least vacuum and the mesh's least repeat (eleven) moved them by up to 0.3%, or 2% in SbI3. A larger cell for the vibrations moved six crystals' entropies by up to 1.6%, and their lowest optical modes by up to 7%, but in 39 whose first cell had forces of over 0.04 eV/Å it moved the entropy by up to 6%, and in 17 of those a low mode by 10 to 58%. ", "For a random 30 early molecules of over 35 atoms, a longer search of the gas's shapes, from another seed, gained at most 0.6 kJ/mol (0.3% of the static energy). "], "spin": {"net_unpaired_electrons": "0", "about": "No other spin of the crystal's own molecule was calculated."}, "sublimation": [{"change": "Li2(diglyme)(hfac)2(H2O), crystal → Li2(diglyme)(hfac)2(H2O), gas", "static_energy_kJ_per_mol": {"rev-vdW-DF2": 175.8, "r²SCAN-D4": 170.5, "r²SCAN+rVV10": 199.4, "PBE0-D4": 150.6, "range": "48.8 kJ/mol, 28% of their mean size"}, "enthalpy_at_298_K_kJ_per_mol": {"rev-vdW-DF2": 168.6, "r²SCAN-D4": 163.3, "r²SCAN+rVV10": 192.2, "PBE0-D4": 143.4, "range": "48.8 kJ/mol, 29% of their mean size"}, "entropy_at_298_K_and_1_bar_J_per_mol_K": 307, "zero_point_change_kJ_per_mol": -8.7}], "vapour_pressure_over_the_crystal": {"°C": [25, 150, 200, 250], "log10_Pa": {"r²SCAN-D4": [-7.6, 0.8, 2.9, 4.6], "r²SCAN+rVV10": [-12.6, -2.7, 1.8], "PBE0-D4": [3.3, 5.1, 6.6]}, "K_at_which_it_is_133_Pa_(1_Torr)": {"rev-vdW-DF2": 467, "r²SCAN-D4": 452, "r²SCAN+rVV10": 534, "PBE0-D4": 397, "range": "137 K, 30% of their mean size"}}, "parts_of_the_first_static_energy_kJ_per_mol": {"parting_the_rigid_molecules_in_rev-vdW-DF2": 196.5, "their_relaxing_in_the_gas_in_rev-vdW-DF2": -20.7, "the_D4_term_of_r²SCAN-D4": 74.4, "the_D4_term_of_PBE0-D4": 119.2}, "in_rev-vdW-DF2": {"mean_bonds_Å": {"measured": {"Li–O": 2.03}, "relaxed_crystal": {"Li–O": 2.039}, "gas": {"Li–O": 2.038}}, "crystal": {"density_g_per_cm3": 1.62, "short_contacts_between_molecules_Å": {"O···H": 1.8, "C···H": 2.67, "F···H": 2.39, "O···Li": 3.57}, "lowest_optical_modes_at_Γ_cm-1": "16 17 17 26 27 27 29 32 33 35 35 38", "space_group": "P-1", "hall_symbol": "-P 1", "cell_Å_and_degrees": [9.24, 11.499, 12.262, 113.015, 95.903, 91.425], "fractional_sites": "F 0.3149 0.3245 0.1271; F 0.0903 0.3502 0.0674; F 0.2736 0.4074 0.9938; F 0.3623 0.7749 0.2262; F 0.1374 0.6881 0.1753; F 0.1770 0.8953 0.2546; F 0.1825 0.1502 0.5810; F 0.3678 0.0320 0.5700; F 0.1448 0.9432 0.5082; F 0.3897 0.5494 0.6696; F 0.2163 0.4502 0.7173; F 0.4357 0.4860 0.8163; O 0.1931 0.0953 0.9691; O 0.1671 0.8751 0.0330; O 0.9358 0.8923 0.8353; O 0.4952 0.8266 0.7260; O 0.1172 0.6478 0.5379; O 0.3738 0.7252 0.5025; O 0.2040 0.9401 0.7270; O 0.2373 0.7378 0.8009; C 0.2190 0.1672 0.8132; C 0.2895 0.6831 0.9694; C 0.2115 0.1816 0.9315; C 0.2263 0.7862 0.0514; C 0.2132 0.0465 0.7200; C 0.2847 0.6651 0.8495; C 0.2235 0.3173 0.0296; C 0.2259 0.7868 0.1780; C 0.2259 0.0431 0.5939; C 0.3339 0.5377 0.7638; C 0.5288 0.9312 0.8387; C 0.9691 0.6713 0.5615; C 0.5819 0.8330 0.6375; C 0.1389 0.6272 0.4176; C 0.5288 0.7207 0.5232; C 0.3001 0.6136 0.4096; Li 0.1480 0.9063 0.8762; Li 0.2794 0.7685 0.6572; H 0.2304 0.2509 0.7933; H 0.3361 0.6126 0.9987; H 0.9070 0.9791 0.8517; H 0.8888 0.8743 0.8966; H 0.4570 0.9170 0.8991; H 0.6433 0.9340 0.8751; H 0.5072 0.0218 0.8301; H 0.9656 0.6878 0.6556; H 0.8950 0.5890 0.5026; H 0.9371 0.7570 0.5481; H 0.6988 0.8286 0.6651; H 0.5670 0.9229 0.6261; H 0.1030 0.7086 0.3978; H 0.0753 0.5404 0.3531; H 0.5820 0.7250 0.4480; H 0.5532 0.6311 0.5327; H 0.3339 0.5288 0.4247; H 0.3271 0.6045 0.3211"}, "gas": {"Li2(diglyme)(hfac)2(H2O)": {"search": "The learned potential OrbMol-v2 relaxed 24 shaken starts, with any groups turned, and no other isomer tried. DFT relaxed the shape that it has in the crystal's start, and the potential's lowest. They ended within 0.3 kJ/mol.", "ligand_atoms_at_bonding_distance": "Li has 5 O (×2)", "dipole_D": 8.86, "symmetry_within_0.3_Å": {"symmetry_number": 1, "is_chiral": true}, "lowest_modes_cm-1": "8 12 15 17 23 25 31 32 43 46 51 58", "structure_Å": "F 2.841 -4.158 -1.009; F 3.864 -3.572 0.847; F 4.706 -3.000 -1.099; F -3.363 -1.957 4.474; F -1.337 -1.558 5.222; F -1.740 -3.374 4.051; F 4.177 1.451 -2.416; F 2.167 1.501 -3.303; F 2.639 2.766 -1.568; F -3.366 1.242 -0.875; F -3.605 2.213 1.080; F -4.764 0.409 0.599; O 1.626 -1.975 0.327; O -0.433 -1.357 2.567; O 1.602 0.392 2.489; O -1.041 -0.158 -2.589; O -0.679 3.144 -0.196; O -0.941 2.483 -2.740; O 1.218 0.636 -0.654; O -1.273 0.279 0.446; C 3.138 -0.732 -1.057; C -2.670 -0.608 2.172; C 2.676 -1.866 -0.344; C -1.650 -1.295 2.865; C 2.349 0.415 -1.179; C -2.387 0.151 1.034; C 3.538 -3.152 -0.406; C -2.039 -2.051 4.159; C 2.854 1.534 -2.115; C -3.545 0.997 0.457; C -0.475 -1.472 -2.589; C 0.088 3.432 0.979; C -1.071 0.432 -3.890; C -0.642 4.198 -1.160; C -1.702 1.797 -3.739; C -1.482 3.743 -2.330; Li 0.505 -0.505 0.966; Li -0.571 1.269 -1.094; H 4.092 -0.779 -1.574; H -3.688 -0.637 2.551; H 2.570 0.331 2.564; H 1.234 -0.256 3.126; H -0.473 -1.824 -1.551; H -1.080 -2.152 -3.214; H 0.563 -1.452 -2.971; H 0.028 2.551 1.627; H -0.326 4.313 1.500; H 1.145 3.618 0.716; H -1.669 -0.187 -4.586; H -0.042 0.519 -4.287; H 0.403 4.380 -1.477; H -1.054 5.133 -0.734; H -1.672 2.345 -4.700; H -2.754 1.706 -3.409; H -2.538 3.613 -2.025; H -1.432 4.479 -3.154"}}}, "doubts": ["Some of these results are doubtful; see the notes after them."], "notes_on_the_results": {"doubts": ["Free Li2(diglyme)(hfac)2(H2O) has 2 modes under 15 cm⁻¹ in size. Unless it's only a group's turning, such a mode swings too far in the harmonic model, and each may overstate the pressure two to four times."]}, "run_times": ["r²SCAN single point on a molecule, to choose its spin, in VASP (56 atoms): 109 s on 16 vCPUs (AMD EPYC).", "rev-vdW-DF2 relaxation of a crystal and its cell in VASP (112 atoms): 1,079 s on 16 vCPUs (AMD EPYC).", "rev-vdW-DF2 force constants of a crystal by finite differences in VASP, 16 runs (224 atoms): 2,085 to 2,731 s each on 32 vCPUs (AMD EPYC, Intel Xeon).", "phonons and free energies from the force constants, in Phonopy (112 atoms): 4 s on 4 vCPUs (Intel Xeon).", "single points on a crystal, up to r²SCAN+rVV10, in VASP (112 atoms): 1,854 s on 16 vCPUs (AMD EPYC).", "single points on a crystal, up to PBE0, in VASP (112 atoms): 10,972 s on 32 vCPUs (AMD EPYC).", "rev-vdW-DF2 single point on a molecule in its crystal's shape, in VASP (56 atoms): 264 s on 16 vCPUs (AMD EPYC).", "a search of a molecule's shapes, with the learned potential OrbMol-v2 (56 atoms): 123 s on 8 vCPUs (Intel Xeon).", "rev-vdW-DF2 relaxation of a molecule in VASP, 2 runs (56 atoms): 1,603 to 5,252 s each on 16 vCPUs (AMD EPYC, Intel Xeon).", "rev-vdW-DF2 force constants of a molecule by finite differences in VASP, 10 runs (56 atoms): 2,501 to 3,620 s each on 16 vCPUs (AMD EPYC, Intel Xeon).", "single points on a molecule, up to r²SCAN+rVV10, in VASP (56 atoms): 974 s on 16 vCPUs (AMD EPYC).", "single points on a molecule, up to PBE0, in VASP (56 atoms): 1,281 s on 16 vCPUs (AMD EPYC)."]}